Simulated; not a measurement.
{"formula": "Ba9Y2Si6O24", "space_group": "R-3", "property": "Bader charges", "method": {"name": "r²SCAN, with Bader's analysis of the density", "program": "our DFT code", "known_error": "In our tests on over 100 crystals, our DFT code's and VASP's mean charges of an element differed by 0.01 e in the median, and by about 0.3 e at most, in perchlorates, where our DFT code's match a calculation with all the electrons."}, "notes": ["A Bader charge is not an oxidation state: in a salt it's usually smaller, and in an alloy it also counts how the atoms share the space.", "Our own script averages the atoms' charges, and gives any maximum of the density on a bond between two like atoms of a non-metal or metalloid to those atoms.", "The remaining notes are on the crystal's structure and ground state.", "The gap in r²SCAN is typically 20 to 30% too narrow, by our tests."], "structure": {"cell": {"a": 10.039, "c": 22.222}, "sites": [["Ba", "3a", 0, 0, 0], ["Ba", "6c", 0, 0, 0.3374], ["Ba", "18f", 0.0034, 0.3061, 0.5575], ["Y", "6c", 0, 0, 0.1642], ["Si", "18f", 0.0049, 0.3531, 0.4067], ["O", "18f", 0.0032, 0.1952, 0.4254], ["O", "18f", 0.0073, 0.1823, 0.7778], ["O", "18f", 0.0069, 0.8275, 0.8987], ["O", "18f", 0.0253, 0.3974, 0.3366]], "relaxed_in": "r²SCAN", "starting_structure": "a calculated one from the Materials Project"}, "values": {"mean_charges_e": {"Ba": 1.61, "Y": 2.26, "Si": 3.29, "O": -1.62}, "mean_basin_volumes_Å3": {"Ba": 24.1, "Y": 11.8, "Si": 2.8, "O": 16.2}}, "ground_state": {"method": "r²SCAN", "program": "our DFT code", "energy_above_hull_meV_per_atom": 5, "magnetic_order": "none"}, "run_times": {"this_property": ["Our DFT code, r²SCAN single point with Bader charges (41 atoms, 4×4×4 k-mesh): 21 s on 16 vCPUs (AMD EPYC)."]}}